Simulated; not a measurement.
{"formula": "GdO(OH)", "space_group": "P2_1/m", "property": "Mössbauer parameters", "of": {"nucleus": "155Gd"}, "method": {"name": "r²SCAN", "program": "dft", "known_error": "In our tests its isomer shifts missed 17 measured ones by 0.02 mm/s on average, of a range of 0.7."}, "notes": ["The parameters are for atoms at rest. Velocities are for the γ ray of 86.5 keV. The coupling is eQVzz, for the ground level's tabulated quadrupole moment Q of +1270 mb (Stone, IAEA, INDC(NDS)-0833, 2021).", "The isomer shift is against a source in SmPd₃, from the density at the nucleus by a straight line that is fitted to the measured shifts of 17 sites. Thirteen of those sites are in closely related silicides, and none is in an oxide. In our tests on three metals, Vzz was 0.4 to 1.6 times the measured one.", "Spin–orbit coupling is left out, which can move the gradients at and beside Gd. In our tests it moved some heavy elements' by next to nothing, and Bi's in Bi₂Se₃ by over half.", "The gradients are those of the magnetic state, whose order, uneven filling of the orbitals or slight distortion can give a site a gradient or an asymmetry that the structure's symmetry forbids.", "The remaining notes are on the crystal's structure and ground state.", "The gap in r²SCAN is typically 20 to 30% too narrow, by our tests.", "r²SCAN can choose the wrong magnetic order, or give one to a crystal that really has none."], "values": {"sites": {"Gd": {"isomer_shift_mm_per_s": 0.52, "quadrupole_coupling_mm_per_s": -1.59, "Vzz_1e21_V_per_m2": -3.6, "asymmetry": 0.11, "Vzz_axis": "towards a neighbouring O"}}}, "structure": {"cell": {"a": 4.343, "b": 3.711, "c": 6.082, "beta": 108.72}, "sites": [["Gd", "2e", 0.1672, 0.25, 0.3099], ["O", "2e", 0.7357, 0.25, 0.4528], ["O", "2e", 0.7469, 0.25, 0.9385], ["H", "2e", 0.5199, 0.25, 0.9244]], "relaxed_in": "r²SCAN", "starting_structure": "a calculated one from the Materials Project"}, "ground_state": {"method": "r²SCAN", "program": "dft", "energy_above_hull_meV_per_atom": 0, "magnetic_order": "antiferromagnetic"}, "notes_on_the_results": {"notes": ["No hyperfine field is given, since in our tests at Eu and Gd its contact part was 3 to 8 times the whole measured field."]}, "run_times": {"this_property": ["r²SCAN single point with electric field gradients (8 atoms, 400 k-points, spin-polarised): 89 s on 4 vCPUs (Intel Xeon)."]}}